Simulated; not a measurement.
{"formula": "WMoSe3S", "space_group": "P-6m2", "property": "lattice thermal conductivity", "of": {"temperature_K": 600}, "method": {"name": "the phonons' Boltzmann equation with three-phonon, four-phonon and isotope scattering, and wave-like tunnelling between branches, on forces from r²SCAN+rVV10", "program": "The DFT code, phono3py 4.13 and FourPhonon 1.3, with our own scripts for the force constants", "known_error": "In our test of r²SCAN+rVV10 near 300 K on 14 crystals of layers or chains, and none of molecules, it was typically a factor of 1.4 from the measured value, and mostly too high."}, "notes": ["W and Mo are ordered here on sites with like surroundings, over which a real sample may mix them at random. The conductivity is the ordered model's. Scattering by disorder is left out, so the disordered alloy's may be several times lower, above all where it mixes unlike masses.", "The conductivity is a mean over directions, for the perfect lattice as it is at 0 K, whether or not that survives to this temperature.", "The force constants were fitted to the forces in 90 randomly displaced supercells, with Born charges found by perturbation theory with r²SCAN.", "Across weak bonds the value is the least sure: in three layered crystals, other random supercells moved it by 11 to 24%, and the ratio of the best direction to the worst by up to 37%.", "The strongest bonds set the cubic forces' share, which says little of a loosely held atom.", "The carriers' medians are weighted by the heat that each mode carries, and that of the free path needn't be the product of the other two. These medians follow whichever modes still carry the heat, so more scattering can raise them.", "The carriers' speed along a direction is only its part that way, and the figures that name no direction are of the mean.", "Branches are counted from the lowest at each wavevector.", "The phonons' mesh has 675 wavevectors, and a listed mode's share of the heat is that of all its equivalent wavevectors together. The modes nearest Γ also stand for the longer waves that the mesh misses, so their shares, and those of the lowest frequencies, depend on the mesh.", "The grains' walls are taken to scatter every phonon. The values by axis within one grain include tunnelling.", "An element's sites are numbered in the order in which the structure lists them.", "Wavevectors q are in the reciprocal axes of the conventional cell.", "The values leave out spin–orbit coupling."], "caution": "The crystal's structure or ground state is in some doubt; see the notes after the results.", "structure": {"cell": {"a": 3.267, "c": 25.942}, "sites": [["W", "1a", 0, 0, 0], ["W", "1b", 0, 0, 0.5], ["Mo", "2h", "1/3", "2/3", 0.2458], ["Se", "2g", 0, 0, 0.1814], ["Se", "2g", 0, 0, 0.3102], ["Se", "2h", "1/3", "2/3", 0.4353], ["S", "2h", "1/3", "2/3", 0.059]], "relaxed_in": "r²SCAN+rVV10", "starting_structure": "a calculated one from the Alexandria database"}, "values": {"conductivity_W_per_m_K": 22, "conductivity_by_axis_W_per_m_K": {"a": 33, "b": 33, "c": 0.81}, "isotopically_pure_conductivity_W_per_m_K": 24, "conductivity_in_100_nm_grains_W_per_m_K": 12, "conductivity_by_axis_within_one_100_nm_grain_W_per_m_K": {"a": 18, "b": 18, "c": 0.34}, "frequency_below_which_heat_is_carried_in_100_nm_grains_cm-1": {"50%": 89, "90%": 138}, "percent_of_heat_by_the_lowest_three_branches_in_100_nm_grains": 23, "lattice_thermal_diffusivity_mm2_per_s": 11, "isochoric_heat_capacity_MJ_per_m3_K": 2.02, "heat_carriers": {"median_free_path_nm": 89, "median_speed_km_per_s": 2.8, "median_lifetime_ps": 25, "percent_of_heat_capacity_that_carries_half_the_heat": 3.9}, "heat_carriers_along_the_best_direction": {"median_speed_km_per_s": 2.4, "median_lifetime_ps": 25, "percent_of_heat_capacity_that_carries_half_the_heat": 2.5}, "heat_carriers_along_the_worst_direction": {"median_speed_km_per_s": 1.4, "median_lifetime_ps": 72, "percent_of_heat_capacity_that_carries_half_the_heat": 0.04}, "frequency_below_which_heat_is_carried_cm-1": {"50%": 75, "90%": 129}, "percent_of_heat_by_frequency_cm-1": {"0 to 40": 15, "40 to 60": 19, "60 to 80": 17, "80 to 100": 15, "100 to 120": 16, "120 to 140": 12, "140 to 160": 3, "over 160": 3}, "percent_of_heat_by_branch": {"1": 8, "2": 8, "3": 7, "4": 7, "5": 7, "6": 7, "7 to 36": 57}, "modes_that_carry_the_most_heat": [{"branch": 10, "at": "q = (1/15, 0, 1/3)", "equivalent_wavevectors": 12, "frequency_cm-1": 44, "speed_km_per_s": 5.0, "lifetime_ps": 59, "percent_of_heat": 2.6}, {"branch": 8, "at": "q = (1/15, 0, 1/3)", "equivalent_wavevectors": 12, "frequency_cm-1": 39, "speed_km_per_s": 4.1, "lifetime_ps": 43, "percent_of_heat": 2.0}, {"branch": 12, "at": "q = (1/15, 0, 1/3)", "equivalent_wavevectors": 12, "frequency_cm-1": 48, "speed_km_per_s": 4.5, "lifetime_ps": 37, "percent_of_heat": 1.6}, {"branch": 8, "at": "q = (1/15, 0, 0)", "equivalent_wavevectors": 6, "frequency_cm-1": 39, "speed_km_per_s": 4.5, "lifetime_ps": 45, "percent_of_heat": 1.5}, {"branch": 3, "at": "q = (1/15, 0, 1/3)", "equivalent_wavevectors": 12, "frequency_cm-1": 26, "speed_km_per_s": 3.0, "lifetime_ps": 62, "percent_of_heat": 1.4}, {"branch": 11, "at": "q = (1/15, 0, 1/3)", "equivalent_wavevectors": 12, "frequency_cm-1": 47, "speed_km_per_s": 4.2, "lifetime_ps": 36, "percent_of_heat": 1.3}, {"branch": 9, "at": "q = (1/15, 1/15, 1/3)", "equivalent_wavevectors": 12, "frequency_cm-1": 64, "speed_km_per_s": 4.0, "lifetime_ps": 44, "percent_of_heat": 1.3}, {"branch": 9, "at": "q = (2/15, 0, 1/3)", "equivalent_wavevectors": 12, "frequency_cm-1": 73, "speed_km_per_s": 4.0, "lifetime_ps": 43, "percent_of_heat": 1.2}], "heat_capacity_weighted_anharmonic_linewidth_percent_of_frequency": 0.53, "cubic_forces_at_classical_thermal_displacements_percent_of_harmonic": 17, "four_phonon_percent_of_heat_carrying_phonons_scattering": 5, "tunnelling_percent_of_conductivity": 0}, "ground_state": {"method": "r²SCAN+rVV10", "program": "dft", "energy_above_hull_meV_per_atom": 11, "magnetic_order": "none"}, "notes_on_the_results": {"notes": ["The conductivity would be 9% higher without four-phonon scattering, and 18% lower in the relaxation-time approximation.", "Our own correction for the longest sound waves, which phono3py's mesh samples poorly, gives 4% of the conductivity.", "By the fitted force constants, the lowest optical mode at Γ is 16 cm⁻¹, moving the atoms mostly perpendicular to c, with 63% of its kinetic energy on W (35% on W1 and 28% on W2), 25% on Se (24% on Se3) and 12% on S; and the lowest mode of the waves that double the cell, at A, is 9 cm⁻¹, moving the atoms mostly perpendicular to c, with 53% of its kinetic energy on Se (27% on Se3 and 13% on Se2), 32% on W (32% on W2) and 15% on Mo. Under 40 cm⁻¹ the fit can be off by tens of cm⁻¹, and can hide a weak instability. A mode can be low because its atoms are heavy, so these shares needn't show which atom is held most loosely.", "A separate calculation of its harmonic spectrum, by frozen waves, found no imaginary mode at its own wavevectors.", "The remaining notes are on the crystal's structure and ground state.", "The crystal's relaxation began in space group P3m1 with 12 atoms in the primitive cell, and ended within 0.03 Å of the higher symmetry of space group P-6m2.", "At its size, the gap in r²SCAN+rVV10 is typically 20 to 40% too narrow, by our tests, and can be under half the real one."]}, "run_times": {"this_property": ["Drawing of randomly displaced supercells: 1 s on 4 vCPUs (AMD EPYC).", "r²SCAN+rVV10 single point, 94 runs: from 9 s (36 atoms, 9 k-points) to 38 s (48 atoms, 9 k-points) on 16 vCPUs, summing to 28 min.", "r²SCAN DFPT permittivity and Born charges with their ground state (12 atoms, 200 k-points, 392-point k-mesh for the density and further k-points of its own for the field's response): 47 s on 16 vCPUs (AMD EPYC).", "phono3py and FourPhonon, phonon Boltzmann transport with three-phonon scattering and randomly sampled four-phonon processes, after a fit of force constants to given forces (12 atoms, 675 three-phonon q-points): 3.9 min on 16 vCPUs (AMD EPYC).", "Together these used 8.6 vCPU-hours."]}}